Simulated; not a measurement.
{"formula": "BaReO4Cl", "space_group": "Pmn2_1", "property": "orbital make-up of the electronic states", "method": {"name": "r²SCAN, with Löwdin's projections of the states", "program": "our DFT code", "known_error": "In our tests on 61 crystals, our DFT code and VASP agreed within 0.05 eV on a centre and 1 point on a share nine times in ten, but another choice of orbitals often changes a share by 10 to 60% of itself, and typically moves a centre by 0.1 eV, or by 0.3 for an early metal's d and 0.7 for a metal's p."}, "notes": ["Our DFT code projects the states on free atoms' orbitals, made orthogonal by Löwdin's method, and our own script averages over energy, so counts and shares are approximate.", "A shell's centre is the mean energy of the middle 80% of its filled states, over all its element's atoms, and its marks are the means around their 10% and 90% points. Its count includes its share of the bonds, so a formally empty shell has one too.", "What a shell has below the lowest energy that is counted, as in the 2s bands of N, O and F, is left out, so its count can be short.", "Energies are from the valence-band top, and states are counted down to −12 eV, or −17 for Ba 5p. A shell may have gaps between its marks, so its centre is a mean and needn't be a level. Weight in a distant band can pull a mark far out, and the centre too.", "The shares of the highest filled and the lowest empty state are means over any states that are degenerate with them. Those within 0.3 eV can differ, since a flatter band nearby can outweigh that state.", "The rest of the states lies in shells that aren't named, such as most elements' outer s, or in no orbital, as between the atoms. Most metals' empty p shells aren't projected on, so their neighbours' counts and shares take in part of that weight.", "The empty d shell of Ba is projected on for the shares, and not for the counts.", "The d shell of Ba is wide enough to take in part of the neighbours' states, so its weight in the filled states can be too high.", "These states are calculated without spin–orbit coupling, which would split Ba 5p and Re 5d.", "The remaining notes are on the crystal's structure and ground state.", "The gap in r²SCAN is typically 20 to 30% too narrow, by our tests."], "structure": {"cell": {"a": 5.784, "b": 9.805, "c": 4.601}, "sites": [["Ba", "2a", 0, 0.1841, 0], ["Re", "2a", 0, 0.6319, 0.092], ["O", "2a", 0, 0.4648, 0.9734], ["O", "2a", 0, 0.6318, 0.465], ["O", "4b", 0.2487, 0.7178, 0.9855], ["Cl", "2a", 0, 0.961, 0.4939]], "relaxed_in": "r²SCAN", "starting_structure": "a calculated one, made by putting other elements into a structure from the Materials Project or the Crystallography Open Database and relaxing it with the learned potential PET-OMat"}, "values": {"filled_shells": {"Ba 5p": {"electrons_per_atom": 6.0, "centre_eV": -10.2, "lower_mark_eV": -10.3, "upper_mark_eV": -9.6}, "Re 5d": {"electrons_per_atom": 3.9, "centre_eV": -4.82, "lower_mark_eV": -5.3, "upper_mark_eV": -4.4}, "O 2p": {"electrons_per_atom": 4.8, "centre_eV": -2.65, "lower_mark_eV": -5.0, "upper_mark_eV": -1.1}, "Cl 3p": {"electrons_per_atom": 5.8, "centre_eV": -0.65, "lower_mark_eV": -1.5, "upper_mark_eV": -0.2}}, "shares_within_0.3_eV_of_the_valence_band_top_percent": {"Cl 3p": 92, "Ba 5d": 3, "O 2p": 3, "the rest": 1}, "shares_within_0.3_eV_of_the_conduction_band_bottom_percent": {"Re 5d": 50, "O 2p": 44, "Ba 5d": 2, "the rest": 4}, "shares_of_the_highest_filled_state_percent": {"Cl 3p": 96, "Ba 5d": 2, "O 2p": 1, "the rest": 1}, "shares_of_the_lowest_empty_state_percent": {"Re 5d": 50, "O 2p": 42, "Ba 5d": 2, "the rest": 6}}, "ground_state": {"method": "r²SCAN", "program": "our DFT code", "energy_above_hull_meV_per_atom": 0, "magnetic_order": "none"}, "notes_on_the_results": {"notes": ["The highest energy at which Ba 5p holds most of the states is −9.94 eV, and the next band begins 4.30 eV above that."]}, "run_times": {"this_property": ["Our DFT code, r²SCAN single point with density of states, 2 runs (14 atoms, 90 k-points, 720-point k-mesh for the density of states): 61 to 69 s each on 16 vCPUs (Intel Xeon).", "Of these, the runs added for the analysis of the shells (methods run: r²SCAN) used 18 vCPU-minutes.", "Of these, the runs added for the analysis of the band edges (methods run: r²SCAN) used 16 vCPU-minutes.", "A calculation may also rest on runs that weren't added for it."]}}